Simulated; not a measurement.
{"property": "adsorption energy", "adsorbate": "H2O", "adsorbate_name": "water", "adsorbate_formula": "H2O", "surface": "bare Al(111)", "series": ["Adsorption of the hydrides of C, N, O and F on bare Al(111), changing the element", "Adsorption of water and the alcohols, ROH, on bare Al(111), changing the group R", "Adsorption of OHx on bare Al(111), changing the number of H", "Adsorption of oxidants on bare Al(111), changing the oxidant", "Adsorption of H2O on the close-packed faces of bare metals, changing the metal"], "definition": "The energy of the slab with one adsorbate, less those of the relaxed clean slab and the free adsorbate, so that a negative one means binding. It has no zero-point, thermal or spin–orbit term.", "method": "Plane-wave PAW DFT, with a dipole correction and Gaussian smearing of 0.2 eV, extrapolated to none. r²SCAN+rVV10 relaxed the slabs at a cutoff of 570 eV with a shifted 2×2 mesh, and their energies are single points with a Γ-centred 3×3 mesh. rev-vdW-DF2, vdW-DF2 and RPBE each relaxed the lowest structure and its references again, with no search of its own (so a looser form may be lower in it) and with the slab scaled to its own lattice, at 510 eV (570 for vdW-DF2). The free adsorbate is in a box, at Γ with 0.01 eV of smearing. The DFT code's cutoffs are the middle of a smooth edge, and its single points have its search for lower electronic states. The slab's runs have no spin.", "slab": "The slab was cut from the bulk crystal, with 4 atomic layers. The lowest 2 are held at the bulk's places. Its cell has 64 Al, and one adsorbate on one side, which is 0.91 per nm².", "search": "The learned potential PET-MAD with D3 and another learned potential proposed poses from 208 starts and 24 further moves. DFT took a few steps in 3 trials, and went on to relax 3. The search was for the whole molecule, and didn't look for its reactions, whose products may lie much lower. Starts were put in contact, so a barrier may lie between the gas and a structure here.", "known_errors": "Against 16 measured energies of NH₃ and small organic molecules on Cu, Ag, Au and Pt, r²SCAN+rVV10 failed our check. It missed them by 0.22 eV on average (31% of their mean), always binding too strongly, and changes between like cases by 0.22 eV (42%). The other methods' errors in the energies were 11% in rev-vdW-DF2, 34% in vdW-DF2 and 55% in RPBE (4 cases). Against the RPA on its own structures, on Cu, Ru, Mo and TiN, r²SCAN+rVV10 bound molecules more strongly by 0.42 eV on average (44%, in 38 cases), and atoms and radicals by 0.45 eV (12%, in 17). rev-vdW-DF2 did so by 21% and 13%. In 70 random cases, two searches that were at least as thorough as this one differed by over 0.05 eV in five (by up to 1.2 eV, or about 50%), and in a sixth only one of them found a minimum with the molecule whole. So a lower structure is missed in a few per cent or more. In 25 cases, 1.3 to 2 times the area moved the energy by 0.02 eV on average (1%), and 0.19 at most. On ten metallic faces two more held layers moved CO's and O's energies by 0.06 eV on average (2%), and by 0.13 at most.", "adsorption_energy_eV": {"r²SCAN+rVV10": -0.42, "rev-vdW-DF2": -0.37, "vdW-DF2": -0.22, "RPBE": -0.1}, "agreement": "The 4 functionals agree on the sign. They span 0.32 eV, or 76% of r²SCAN+rVV10's value.", "in_r²SCAN+rVV10": {"geometry": {"about": "A bond here is a distance within 0.4 Å of the sum of two covalent radii, or 0.3 Å with H.", "binding": "Its O is bonded to 1 Al of the surface.", "bonds_to_the_surface": {"adsorbate O (which had bonds to 2 H) to surface Al": {"ang": [2.09], "bond_index_ICOBI": [0.29]}}, "height_of_its_lowest_O_over_the_outermost_Al_ang": 2.27, "its_most_changed_bonds_free_and_adsorbed_ang": {"O–H": [[0.96, 0.971], [0.96, 0.971]]}, "angles_free_and_adsorbed_deg": {"at its bonded O": [[104.4], [106.4]]}, "largest_move_in_the_slab_but_for_H_ang": {"Al": 0.18}, "shortest_distance_to_its_periodic_images_ang": 9.73}, "parts_of_the_energy_eV": {"straining_the_slab": 0.05, "straining_the_adsorbate": 0.01, "joining_the_two_in_those_shapes": -0.48}, "rVV10's_term_within_the_whole_eV": -0.1, "bader_charges_e": {"warning": "Some basins in these runs were ill defined or lay off the nuclei, so these charges are less sure than usual.", "net_on_the_adsorbate's_atoms": -0.1, "at_its_closest_bonds_before_and_after": {"adsorbate O (which had bonds to 2 H)": [-1.14, -1.3], "surface Al": [0.01, 0.49]}}, "dipole_of_the_free_adsorbate_debye": 1.84, "work_function_clean_and_covered_eV": [4.17, 3.61], "vibrations": {"about": "Harmonic and unscaled. The slab is fixed but for atoms bonded to the adsorbate (unless 6.5 or more times as heavy as their partner), so some modes are partly the slab's. The zero-point change is with all of it fixed. The adsorbed list has only modes with over 12% of their kinetic energy on the adsorbate. Modes against the surface are rough, and those under 100 cm⁻¹ aren't listed.", "free_per_cm": [3914, 3808, 1639], "adsorbed_per_cm": [3714, 3616, 1584, 587, 500, 277, 126, 111, 105], "change_of_zero_point_energy_on_adsorption_eV": 0.07}, "structure": {"about": "In Å, from the slab's nearest atom, with z along the outward normal.", "cell_ang": [[11.281, 0.0, 0.0], [-5.641, 9.77, 0.0], [0.0, 0.0, 24.0]], "adsorbate": ["O 0.03 -0.01 2.09", "H 0.80 0.49 2.39", "H 0.15 -0.92 2.39"], "nearest_atoms_of_the_slab": ["Al 0.00 0.00 0.00", "Al 1.43 -2.46 -0.19", "Al 1.43 2.44 -0.20", "Al 2.84 -0.01 -0.19", "Al -1.40 -2.45 -0.20", "Al -1.40 2.45 -0.21", "Al -2.82 -0.01 -0.21", "Al 4.25 2.44 -0.17", "Al 0.02 -4.90 -0.17", "Al 1.42 0.79 -2.50"]}}, "as_the_other_functionals_relaxed_it": {"rev-vdW-DF2": {"lattice_longer_by_percent": 1.3, "bond_from_its_O_to_Al_ang": 2.12}, "vdW-DF2": {"lattice_longer_by_percent": 2.6, "binding": "Its O is near enough to the surface's Al for a long or partial bond.", "distance_from_its_O_to_Al_ang": 2.28}, "RPBE": {"lattice_longer_by_percent": 1.9, "bond_from_its_O_to_Al_ang": 2.26}}, "orbital_levels_from_the_vacuum_eV": {"about": "An empty level within 1.2 eV of the vacuum is left out.", "r²SCAN+rVV10": {"free_adsorbate": {"highest_filled": -7.59}}}, "runs_below": "They are those on the slab with its adsorbate, and any that ran out of memory. The references' had like inputs, and are left out with their warnings. The first steps were stopped after six on purpose, which the DFT code can call a failure.", "run_times": ["relaxations with a learned potential, and not DFT (67 atoms): 21 s on one shared H100.", "search for poses with the learned potential PET-MAD-S 1.6.0 and D3 (67 atoms): 390 s on 16 vCPUs (AMD EPYC).", "r²SCAN+rVV10 first steps from several poses in the DFT code (67 atoms): 129 s on 8 vCPUs (AMD EPYC).", "r²SCAN+rVV10 relaxation, 3 runs (67 atoms): 30 to 152 s each on 8 vCPUs (AMD EPYC, Intel Xeon).", "r²SCAN+rVV10 forces at displaced structures, for vibrations, in the DFT code, 2 runs (67 atoms): 427 to 631 s each on 8 vCPUs (AMD EPYC).", "r²SCAN+rVV10 single point, 3 runs (67 atoms): 65 to 177 s each on 8 vCPUs (AMD EPYC).", "rev-vdW-DF2 relaxation (67 atoms): 170 s on 8 vCPUs (AMD EPYC).", "rev-vdW-DF2 single point (67 atoms): 39 s on 8 vCPUs (AMD EPYC).", "vdW-DF2 relaxation (67 atoms): 112 s on 8 vCPUs (AMD EPYC).", "vdW-DF2 single point (67 atoms): 52 s on 8 vCPUs (AMD EPYC).", "RPBE relaxation (67 atoms): 98 s on 8 vCPUs (Intel Xeon).", "RPBE single point (67 atoms): 26 s on 8 vCPUs (AMD EPYC)."]}